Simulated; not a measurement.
{"formula": "NaPtF5", "space_group": "C2/c", "property": "orbital make-up of the electronic states", "method": {"name": "r²SCAN, with Löwdin's projections of the states", "program": "our DFT code", "known_error": "In our tests on 61 crystals, our DFT code and VASP agreed within 0.05 eV on a centre and 1 point on a share nine times in ten, but another choice of orbitals often changes a share by 10 to 60% of itself, and typically moves a centre by 0.1 eV, or by 0.3 for an early metal's d and 0.7 for a metal's p."}, "notes": ["Our DFT code projects the states on free atoms' orbitals, made orthogonal by Löwdin's method, and our own script averages over energy, so counts and shares are approximate.", "A shell's centre is the mean energy of the middle 80% of its filled states, over all its element's atoms, and its marks are the means around their 10% and 90% points. Its count includes its share of the bonds, so a formally empty shell has one too.", "What a shell has below the lowest energy that is counted, as in the 2s bands of N, O and F, is left out, so its count can be short.", "Energies are from the valence-band top, and states are counted down to −12 eV. A shell may have gaps between its marks, so its centre is a mean and needn't be a level. Weight in a distant band can pull a mark far out, and the centre too.", "The shares of the highest filled and the lowest empty state are means over any states that are degenerate with them. Those within 0.3 eV can differ, since a flatter band nearby can outweigh that state.", "The rest of the states lies in shells that aren't named, such as most elements' outer s, or in no orbital, as between the atoms. Most metals' empty p shells aren't projected on, so their neighbours' counts and shares take in part of that weight.", "These states are calculated without spin–orbit coupling, which would split Pt 5d."], "caution": "The crystal's structure or ground state is in some doubt; see the notes after the results.", "structure": {"cell": {"a": 8.796, "b": 6.696, "c": 7.392, "beta": 112.22}, "sites": [["Na", "4e", 0, 0.4769, 0.25], ["Pt", "4a", 0, 0, 0], ["F", "4e", 0, 0.1018, 0.25], ["F", "8f", 0.0429, 0.2799, 0.974], ["F", "8f", 0.2301, 0.0617, 0.6277]], "relaxed_in": "r²SCAN", "starting_structure": "a calculated one from the Alexandria database"}, "values": {"filled_shells": {"Pt 5d": {"electrons_per_atom": 7.3, "centre_eV": -3.62, "lower_mark_eV": -6.9, "upper_mark_eV": -0.3}, "F 2p": {"electrons_per_atom": 5.6, "centre_eV": -3.58, "lower_mark_eV": -6.7, "upper_mark_eV": -1.2}}, "shares_within_0.3_eV_of_the_valence_band_top_percent": {"F 2p": 52, "Pt 5d": 46, "the rest": 2}, "shares_within_0.3_eV_of_the_conduction_band_bottom_percent": {"Pt 5d": 61, "F 2p": 27, "the rest": 12}, "shares_of_the_highest_filled_state_percent": {"F 2p": 54, "Pt 5d": 45, "the rest": 1}, "shares_of_the_lowest_empty_state_percent": {"Pt 5d": 62, "F 2p": 25, "the rest": 13}}, "ground_state": {"method": "r²SCAN", "program": "our DFT code", "energy_above_hull_meV_per_atom": 39, "magnetic_order": "none"}, "notes_on_the_results": {"notes": ["The remaining notes are on the crystal's structure and ground state.", "In our tests on compounds of Rh, Ir, Pd, Pt or Au with oxygen or a halogen, so narrow a gap in r²SCAN was typically 45 to 65% narrower than HSE06's, which may itself be too wide."]}, "run_times": {"this_property": ["Our DFT code, r²SCAN single point with density of states (14 atoms, 180 k-points, 968-point k-mesh for the density of states): 16 s on 16 vCPUs (AMD EPYC)."]}}